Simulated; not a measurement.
{"material": "amorphous Si₂₈Sb₁₄Ge₁₂Se₄₆", "family": "infrared chalcogenide glasses", "design": {"base": "Se", "second": "Sb", "second_percent": 14, "third": "Ge", "third_percent": 12, "fourth": "Si", "fourth_percent": 28}, "nominal_atomic_percent": {"Ge": 12.0, "Sb": 14.0, "Se": 46.0, "Si": 28.0}, "method": "One cell of this glass, which learned potentials quenched from the melt and DFT then relaxed. One cell's values scatter about the glass's. The melts were cooled under a load, which was chosen to bring six trial glasses near their measured densities. So fast a quench leaves more disorder than a real glass has, and the composition may really crystallise or unmix. VASP then calculated the cells in r²SCAN+rVV10 at one k-point, without spin. A cell counts as relaxed if no force is over 0.15 eV/Å. A learned potential proposes how the ions follow a strain or a field, and directions in which it slides are pinned. That can leave one cell's modulus a fifth too high. The moduli are Voigt's averages, an upper bound. Neighbours are counted within 0.4 Å of the sum of their covalent radii but not across four-membered rings, and their means are over the atoms. The mean bond length averages each kind of bond's median. The formation energy is from the elements' crystals and molecules, whose runs had their own cutoff and k-meshes, with no correction. The electrons' responses are plain r²SCAN's. The spectrum is of independent electrons on a finer mesh, with the empty bands raised by HSE06's shift. Tauc's line is fitted where α is 100,000 to 400,000 per cm. The index is at 1550 nm, from that spectrum alone. The index leaves out the defects' absorption, below the Tauc gap or under 0.25 eV in r²SCAN. A nearly gapless cell's index can be a fifth from the others'.", "check_against_measurements": {"summary": "Against measurements on chalcogenide films and glasses, this method's mean error, and its root-mean-square error in a change, were: density 3% low and 4% (32 cases, and 1 with no value); Young's modulus 14% low and 20% (32 cases); index 7% high and 11% (18 cases); dielectric constant κ 4% high and 24% (8 cases, and 2 with no value); Tauc gap 22% low and 29% (27 cases). Over amorphous materials of all sorts, they were 1% high and 2% for 50 bond lengths, and 1% high and 13% for 53 coordination numbers. Between like materials the Tauc gap did no better than predicting no change. There were too few cases to judge dielectric constant κ. No formation energy or thermal conductivity was compared.", "properties": {"density": {"bar": "met", "least_change_taken_as_resolved": "10%"}, "Young's modulus": {"bar": "missed, with an error in a change of 20%, against a bar of 13% and 44% for predicting no change", "least_change_taken_as_resolved": "22%"}, "refractive index": {"bar": "missed, with an error in a change of 11%, against a bar of 3.5% and 22% for predicting no change", "least_change_taken_as_resolved": "13%"}, "mean bond length": {"bar": "missed, with an error in a change of 2.7% among films, against a bar of 2% and 22% for predicting no change", "least_change_taken_as_resolved": "4%"}, "mean coordination number": {"bar": "missed, with an error in a change of 13% (15% among films), against a bar of 10% and 69% for predicting no change", "least_change_taken_as_resolved": "17%"}}, "failed": {"Tauc gap, between like materials": "an error in a change of 29%, against a bar of 9% and 24% for predicting no change"}}, "atoms_in_the_cell": {"Ge": 12, "Sb": 14, "Se": 46, "Si": 28}, "density_g_per_cm3": 4.009, "youngs_modulus_gpa": 24.726, "mean_coordination": 2.94, "mean_bond_length_angstrom": 2.424, "formation_energy_ev_per_atom": -0.191, "static_dielectric_constant": 9.508, "refractive_index": 2.841, "tauc_gap_ev": 1.325, "bulk_modulus_gpa": 18.074, "shear_modulus_gpa": 9.719, "electronic_dielectric_constant": 7.575, "hse06_gap_between_levels_at_gamma_ev": 1.025, "failures": [], "structure_from_the_learned_potential": {"cubic_cell_side_angstrom": 14.144, "positions_angstrom": {"Ge": [[4.515, 7.048, 13.186], [8.684, 11.32, 7.193], [7.503, 1.638, 12.785], [11.534, 13.389, 6.547], [10.972, 11.533, 7.972], [5.122, 4.899, 14.134], [6.951, 3.99, 12.773], [7.439, 13.088, 3.641], [9.805, 2.042, 13.663], [11.04, 3.307, 11.819], [0.745, 11.561, 12.036], [0.744, 8.033, 13.412]], "Sb": [[7.115, 13.301, 8.048], [11.418, 0.859, 3.07], [8.829, 6.538, 5.171], [0.88, 5.299, 10.672], [11.327, 12.241, 10.454], [11.347, 12.31, 4.139], [8.275, 12.651, 1.16], [1.736, 2.543, 10.844], [13.14, 6.348, 0.366], [8.677, 11.994, 11.681], [8.299, 0.416, 10.516], [7.259, 9.309, 8.248], [10.785, 13.927, 0.511], [6.341, 11.38, 10.04]], "Se": [[12.414, 1.817, 10.584], [6.6, 5.081, 8.762], [5.949, 8.28, 11.666], [9.469, 4.033, 5.67], [9.85, 3.649, 1.26], [13.518, 2.438, 14.034], [1.521, 10.776, 5.284], [9.917, 6.579, 2.768], [2.399, 0.762, 0.303], [8.343, 9.536, 4.004], [5.166, 10.774, 5.224], [3.354, 12.882, 7.8], [7.574, 1.092, 4.669], [5.012, 3.81, 4.598], [8.004, 8.808, 0.384], [9.644, 4.03, 10.011], [11.331, 9.691, 1.396], [11.08, 7.141, 6.297], [13.843, 13.883, 6.633], [0.572, 13.238, 10.346], [3.28, 5.127, 7.745], [9.169, 8.333, 9.726], [4.198, 3.449, 11.161], [4.921, 12.868, 13.777], [1.655, 4.463, 2.279], [10.386, 1.133, 7.434], [12.596, 10.126, 6.942], [0.48, 8.172, 2.743], [5.688, 1.974, 1.564], [1.999, 11.405, 1.498], [1.573, 2.522, 5.561], [12.744, 4.345, 4.056], [13.975, 0.244, 2.877], [4.071, 7.148, 3.213], [13.047, 4.301, 7.522], [3.66, 9.154, 8.071], [13.525, 12.669, 13.702], [6.642, 5.518, 1.772], [12.612, 5.344, 11.995], [2.987, 10.579, 11.807], [3.881, 0.233, 4.416], [5.486, 9.871, 1.535], [0.438, 8.599, 9.695], [11.635, 9.179, 11.841], [1.333, 6.361, 5.543], [4.602, 1.913, 7.8]], "Si": [[11.331, 8.067, 13.841], [0.196, 0.433, 0.651], [1.917, 6.479, 3.332], [9.423, 8.727, 2.168], [1.61, 2.667, 13.439], [4.708, 3.851, 8.999], [3.563, 3.334, 6.342], [6.533, 0.2, 0.35], [2.249, 6.341, 12.691], [5.551, 1.7, 3.852], [3.97, 8.236, 1.162], [11.523, 4.941, 5.926], [3.373, 10.949, 6.598], [13.894, 9.361, 11.734], [9.156, 7.142, 13.494], [4.266, 11.755, 1.6], [8.927, 11.633, 4.802], [10.78, 0.536, 9.631], [2.629, 4.626, 0.183], [1.81, 9.124, 1.1], [8.029, 7.254, 11.385], [2.262, 9.988, 9.688], [1.504, 11.942, 8.763], [5.066, 12.552, 3.706], [8.342, 5.079, 0.295], [0.219, 4.363, 5.652], [7.705, 5.025, 10.767], [0.156, 11.657, 6.898]]}}, "structure_relaxed_by_dft": {"cubic_cell_side_angstrom": 14.256, "positions_angstrom": {"Ge": [[4.642, 7.173, 13.357], [8.759, 11.391, 7.307], [7.498, 1.556, 12.932], [11.534, 13.554, 6.609], [11.057, 11.691, 8.071], [5.148, 4.943, 14.216], [6.91, 3.934, 12.826], [7.522, 13.065, 3.636], [9.868, 1.905, 13.577], [11.037, 3.617, 12.038], [0.692, 11.795, 12.16], [0.771, 8.213, 13.581]], "Sb": [[7.175, 13.423, 8.126], [11.388, 0.744, 2.915], [9.17, 6.59, 5.555], [1.308, 5.767, 10.577], [11.323, 12.455, 10.555], [11.434, 12.409, 4.201], [8.203, 12.603, 1.089], [1.639, 2.887, 10.786], [13.277, 6.28, 14.176], [8.662, 11.982, 11.694], [8.281, 0.386, 10.622], [7.341, 9.311, 8.326], [10.691, 13.834, 0.387], [6.348, 11.405, 10.048]], "Se": [[12.319, 1.961, 10.673], [6.494, 5.355, 8.907], [6.057, 8.4, 11.826], [9.704, 4.085, 6.075], [9.767, 3.407, 1.235], [13.547, 2.544, 14.025], [1.532, 11.033, 5.381], [9.757, 6.369, 2.998], [2.37, 0.981, 0.124], [8.506, 9.493, 4.167], [5.204, 10.9, 5.4], [3.344, 13.116, 7.899], [7.741, 1.02, 4.548], [5.161, 3.766, 4.547], [8.097, 8.694, 0.524], [9.512, 3.919, 10.074], [11.485, 9.364, 1.567], [11.602, 7.112, 6.253], [13.844, 14.132, 6.678], [0.477, 13.466, 10.448], [3.332, 5.085, 7.632], [9.219, 8.396, 9.929], [4.184, 3.483, 11.146], [4.77, 12.95, 14.033], [1.596, 4.548, 2.134], [10.3, 1.134, 7.509], [12.727, 10.34, 6.997], [0.581, 8.245, 2.878], [5.72, 1.962, 1.528], [2.035, 11.44, 1.652], [1.764, 2.39, 5.471], [12.894, 4.047, 4.167], [14.018, 0.389, 2.79], [4.138, 7.067, 3.196], [13.396, 4.173, 7.616], [3.589, 9.34, 8.203], [13.7, 12.789, 13.938], [6.698, 5.439, 1.749], [13.136, 5.731, 11.588], [2.968, 10.814, 11.877], [4.021, 0.209, 4.449], [5.574, 9.926, 1.644], [0.308, 8.902, 9.855], [11.68, 9.465, 12.129], [1.33, 6.24, 5.497], [4.824, 1.95, 7.812]], "Si": [[11.392, 8.013, 13.909], [0.185, 0.575, 0.566], [1.948, 6.479, 3.307], [9.502, 8.538, 2.319], [1.503, 2.873, 13.392], [4.75, 3.914, 8.993], [3.724, 3.267, 6.293], [6.479, 0.125, 0.361], [2.378, 6.611, 12.812], [5.692, 1.658, 3.801], [4.057, 8.292, 1.237], [11.832, 4.852, 6.064], [3.369, 11.154, 6.724], [13.946, 9.598, 11.961], [9.219, 7.055, 13.65], [4.295, 11.779, 1.721], [9.025, 11.645, 4.859], [10.75, 0.646, 9.748], [2.642, 4.771, 0.082], [1.869, 9.179, 1.226], [8.063, 7.23, 11.547], [2.187, 10.231, 9.792], [1.462, 12.198, 8.861], [5.136, 12.595, 3.787], [8.385, 4.939, 0.267], [0.348, 4.171, 5.664], [7.691, 5.017, 10.829], [0.135, 11.922, 6.976]]}}, "run_times": ["melt and quench on a learned NEP in LAMMPS, and an anneal on PET-MAD-S 1.6, 6 runs (100 atoms): 1,053 to 1,979 s each on 4 vCPUs (AMD EPYC).", "r²SCAN+rVV10 relaxation in VASP, 6 runs (100 atoms): 383 to 1,017 s each on 16 vCPUs (AMD EPYC, Intel Xeon).", "r²SCAN response to a field in VASP, 4 runs (100 atoms): 1,202 to 2,146 s each on 16 vCPUs (AMD EPYC, Intel Xeon).", "r²SCAN+rVV10 force constants in VASP, 4 runs (100 atoms): 483 to 717 s each on 16 vCPUs (AMD EPYC, Intel Xeon).", "r²SCAN+rVV10 elastic constants in VASP, 6 runs (100 atoms): 581 to 795 s each on 16 vCPUs (AMD EPYC, Intel Xeon).", "HSE06 levels in VASP, 4 runs (100 atoms): 125 to 184 s each on 16 vCPUs (AMD EPYC, Intel Xeon).", "r²SCAN optical spectrum in VASP, 4 runs (100 atoms): 342 to 605 s each on 16 vCPUs (AMD EPYC, Intel Xeon)."]}